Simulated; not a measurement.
{"formula": "Zn13In", "space_group": "Fm-3c", "property": "plasma frequency and Fermi velocity", "method": {"name": "r²SCAN", "program": "The DFT code and BoltzTraP2 26.3.1", "known_error": "In our tests on 28 metals, its plasma frequencies missed the measured ones by 13% in the median and were mostly too high, most of all in the magnets Fe and FeSn, at 1.7 and 2.6 times the measured."}, "notes": ["BoltzTraP2 interpolated the bands from 328 irreducible k-points. The sums over the Fermi surface are at 300 K, without spin–orbit coupling. The plasma frequency is Drude's, unscreened. All electrons are taken to have one mean free path λ, which isn't calculated. Correlations that make electrons heavier are left out."], "structure": {"cell": {"a": 12.114}, "sites": [["Zn", "8b", 0, 0, 0], ["Zn", "96i", 0, 0.1192, 0.1804], ["In", "8a", 0.25, 0.25, 0.25]], "relaxed_in": "r²SCAN", "starting_structure": "a calculated one from the Alexandria database"}, "values": {"plasma_frequency_eV": 3.92, "rms_fermi_velocity_1e5_m_per_s": 6.94, "resistivity_times_mean_free_path_1e-16_ohm_m2": 24.6}, "ground_state": {"method": "r²SCAN", "program": "dft", "energy_above_hull_meV_per_atom": 6, "magnetic_order": "none"}, "notes_on_the_results": {"notes": ["On their own k-mesh, these sums have 0.19 states per eV and atom at the Fermi level."]}, "run_times": {"this_property": ["r²SCAN single point with band energies, 9 runs (28 atoms, 5×5×5 k-mesh): from 11 s (bands at 16 k-points) to 2.4 min (bands at 320 k-points) on 16 vCPUs (Intel Xeon), summing to 11 min.", "BoltzTraP2, band interpolation and Boltzmann transport, 5 runs (28 atoms): from 5 s (8 bands, 56 irreducible k-points) to 10 s (8 bands, 16 irreducible k-points) on 4 vCPUs (AMD EPYC), summing to 35 s.", "Together these used 2.9 vCPU-hours."]}}